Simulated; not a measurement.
{"property": "core-level binding energies and their shifts (XPS)", "surface": "amorphous SiO₂ with 2.1 OSiMe₃ and 2.1 OH per nm²", "species": "Hthd (2,2,6,6-tetramethyl-3,5-heptanedione (enol)), after a reaction on the surface. It has become C12H23O2 (with CH3 from the slab, bonded to the surface's Si). Within the slab 1 Si–C bond opened.", "structure_from": "r²SCAN+rVV10 in our DFT code relaxed it, after a search with a learned potential. That search was for the whole adsorbate and met this product on the way, so other products may lie lower, and the barrier to it wasn't calculated. In that functional it lies at -1.12 eV from the clean slab and the free adsorbate.", "series": ["Core levels of the products of the adsorption of the β-diketones on amorphous SiO₂ with 2.1 OSiMe₃ and 2.1 OH per nm², changing the end groups", "Core levels of the products of the adsorption of Hthd on amorphous SiO₂, changing how the surface is ended"], "slab": "The slab was cut from a glass that the learned potential PET-MAD-S 1.6 quenched from the melt, and that r²SCAN+rVV10 relaxed to zero stress. Its lower part is held, and the cut bonds there are capped with H or OH. That potential chose which silanols to condense, and annealed the top, and r²SCAN+rVV10 then chose among several forms. SiMe₃ took the place of H in half of the silanols. Here its cell has 62 O, 32 Si, 56 H and 20 C in all, on 1.45 nm², which makes 0.69 of the added species per nm². This is one patch of 1.5 nm² of one glass, whose sites differ from each other and from other patches'. It has strained small rings, and hollows about 5 Å deep. The clean face is metastable, as a rearranged form of a slab of 137 atoms lies about 0.1 eV lower in r²SCAN+rVV10.", "definition": "A binding energy is the energy that takes one electron out of that atom's core shell, with the other electrons relaxed and the nuclei held, as in the main line of an X-ray photoelectron spectrum (XPS). It counts from the clean face's vacuum level, with the substrate's own lines held where they are on the clean face, as spectra are aligned in practice. A measured spectrum counts from the sample's Fermi level, and so lies several eV lower, so it's the distances between the lines here, the substrate's included, that compare with one. A shift is this line less the other, so that a positive one is a higher binding energy. Its initial-state part is the change in the depth of the shell's Kohn–Sham level without a hole, and its final-state part is the rest, which is negative where the hole is better screened. Satellites, multiplets and vibrations are left out.", "method": "Plane-wave PAW DFT in VASP 6.6.1, in r²SCAN, HSE06 and PBEsol, all on that one structure, with a cutoff of 450 eV, real-space projectors, Gaussian smearing of 0.05 eV, the Γ point, and the Coulomb kernel cut off across the vacuum. The PAW files are O, Si_GW, H and C. Each energy is the difference of two self-consistent total energies, with and without the hole (ΔSCF). The hole is spherical and has no spin, and the rest of the core is frozen. The runs have no spin. The electron leaves the slab. Our own classical correction turns the thin slab, with a hole in every cell, into a thick solid with one hole. It treats the hole as a charge in a layered dielectric (after Komsa and Pasquarello, Phys. Rev. Lett. 110, 095505, 2013), whose permittivity is the slab's own answer to a field in r²SCAN. With a hole the bands' fillings are held, with few or no empty bands, so VASP's warnings of too few bands and of their order are expected. The energy is minimised until a step gains under 3 meV, or for at most 16 steps (twice, if those still gain over 30), in PBEsol from the ground state's orbitals, and then in each other functional from the last one's. That aims at the state which grows out of the ground state, though where the hole pulls an empty level down, electrons can drift into it. Charges are Bader's, from critic2, and count the hole's own. They're only a rough guide to a shift, since a hole makes its atom's basin swell, and the border between two atoms of one element moves easily. So a species' gain of Bader electrons overstates what the hole draws from the slab, most of all where its atom is bonded to the surface. A bond here is a distance within about 0.4 Å of the sum of two covalent radii.", "scale": "The calculation gives only differences, so each functional is made to match one measured line of each element, which no shift depends on: O 1s at 539.9 eV in H2O gas (as given by Ozaki et al., 2016); C 1s at 290.84 eV in CH4 gas (as given by Wang and Chong, 2025); Si 2p3/2 at 107.1 eV in SiH4 gas (our estimate from the 107.3 eV that Ozaki et al., 2016 give for Si 2p, which we take for the doublet's centre).", "known_errors": "Our lab check was on OH, water and small molecules on oxides, half of them on TiO₂. r²SCAN missed 14 measured shifts between two lines of one element in one sample by 0.30 eV on average, or 11% of their mean size (HSE06 by 0.31 eV and PBEsol by 0.29 eV), and by 1.1 at most, and had the right sign in 14 of the 14 of 0.2 eV or more. It missed 4 distances between lines of unlike elements by 0.34 eV on average, or 0.16% (HSE06 by 0.26 eV and PBEsol by 0.53 eV), and by 0.5 at most. That met our own marks. It had no case like this one, with such a species on this sort of substrate, so these values' errors may be larger. On the molecules by which we chose the PAW files, r²SCAN's shifts differed on average from those of all-electron PySCF, whose whole core relaxes, by 0.03 eV for O (2%; 8 molecules; 0.05 eV in the final-state part alone), 0.05 eV for C (1%; 10 molecules; 0.03 eV in the final-state part alone) and 0.18 eV for Si (7%; 6 molecules; 0.11 eV in the final-state part alone). In tests on a few insulators and semiconductors, a line moved by 0.03 eV on average and 0.16 at most with the holes twice as far apart, at the same coverage (21 holes, in PBEsol); by 0.03 eV on average and 0.10 at most with a thicker slab (9 holes, in PBEsol); by 0.01 eV on average and 0.08 at most with a finer k-mesh (15 holes, in PBEsol); by 0.03 eV on average and 0.13 at most with a cutoff of 600 eV and exact projectors (9 holes, in r²SCAN). Between our thin slabs of one compound, the distance of the substrate's own lines from each other varies by up to about 0.4 eV (0.7 in SrTiO₃). No shift of a surface species from a free molecule was checked against measurements, and such a one also has the error of the face's vacuum level. The lines are for this coverage, and include the field of the species in the other cells. In three PBEsol tests outside metals, a quarter of the coverage moved a line by 0.14 to 0.37 eV, or 14 to 27% of the species' change to the vacuum level. A line also depends on its structure: bonds 0.02 Å shorter moved one molecule's Hf 4f by 0.22 eV.", "substrate": {"about": "Its own lines are of a hole on one atom near the clean slab's middle, which is only 7 Å under its outermost atoms, moved by their initial-state shifts to the mean of that element's atoms there.", "binding_energy_eV": {"Si 2p3/2": {"r²SCAN": 108.38, "HSE06": 108.42, "PBEsol": 108.13}, "O 1s": {"r²SCAN": 537.58, "HSE06": 537.54, "PBEsol": 537.54}}, "standard_deviation_of_those_atoms'_levels_in_r²SCAN_eV": {"Si": 0.18, "O": 0.16}, "electronic_permittivity_in_the_slab's_middle_in_r²SCAN": 2.3, "change_of_the_vacuum_level_from_the_clean_face's_in_r²SCAN_eV": 0.23}, "lines": [{"line": "O 1s", "atom": "O1", "which_is": "O in C11H20O2, bonded to C, and to Si of the surface", "atoms_like_it_with_itself": 1, "bond_lengths_ang": {"C": [1.45], "surface Si": [1.65]}, "hydrogen_bonds": ["accepted from O, 1.80 Å from the H"], "height_over_the_clean_face's_outermost_heavy_atom_ang": -0.1, "binding_energy_eV": {"r²SCAN": 536.52, "HSE06": 536.49, "PBEsol": 536.6}, "shifts": [{"from": "the substrate's own line", "eV": {"r²SCAN": -1.07, "HSE06": -1.06, "PBEsol": -0.94}, "initial-state_part_in_r²SCAN_eV": -0.71, "final-state_part_in_r²SCAN_eV": -0.36}, {"from": "free Hthd's O bonded to C", "eV": {"HSE06": -0.44, "PBEsol": -0.48}, "initial-state_part_in_r²SCAN_eV": 0.04, "final-state_part_in_r²SCAN_eV": -0.49}], "in_r²SCAN": {"bader_charge_without_and_with_the_hole_e": [-1.4, -0.81], "species'_gain_of_bader_electrons_with_the_hole": 0.26, "correction_for_the_hole's_images_already_included_eV": 2.63}}, {"line": "C 1s", "atom": "C2", "which_is": "C in C11H20O2, bonded to O and 2 C, and to C of the surface", "atoms_like_it_with_itself": 1, "bond_lengths_ang": {"O": [1.45], "C": [1.51, 1.57], "surface C": [1.53]}, "height_over_the_clean_face's_outermost_heavy_atom_ang": 0.7, "binding_energy_eV": {"r²SCAN": 291.1, "HSE06": 291.21, "PBEsol": 291.13}, "shifts": [{"from": "free Hthd's C bonded to O and 2 C (the one at 292.31 eV in r²SCAN, 1.25, 1.43 and 1.53 Å from its heavy neighbours)", "eV": {"r²SCAN": -1.21, "HSE06": -1.33, "PBEsol": -1.17}, "initial-state_part_in_r²SCAN_eV": -0.51, "final-state_part_in_r²SCAN_eV": -0.7}], "in_r²SCAN": {"bader_charge_without_and_with_the_hole_e": [0.48, -0.52], "species'_gain_of_bader_electrons_with_the_hole": 0.58, "correction_for_the_hole's_images_already_included_eV": 2.68}}, {"line": "O 1s", "atom": "O3", "which_is": "O in C11H20O2, bonded to H and C", "atoms_like_it_with_itself": 1, "bond_lengths_ang": {"H": [0.98], "C": [1.36]}, "hydrogen_bonds": ["donated to O, 1.80 Å from the H"], "height_over_the_clean_face's_outermost_heavy_atom_ang": 1.8, "binding_energy_eV": {"r²SCAN": 537.41, "HSE06": 537.38, "PBEsol": 537.38}, "shifts": [{"from": "the substrate's own line", "eV": {"r²SCAN": -0.18, "HSE06": -0.16, "PBEsol": -0.16}, "initial-state_part_in_r²SCAN_eV": -0.34, "final-state_part_in_r²SCAN_eV": 0.16}, {"from": "free Hthd's O bonded to H and C", "eV": {"r²SCAN": -0.9, "HSE06": -0.9, "PBEsol": -0.96}, "initial-state_part_in_r²SCAN_eV": -0.51, "final-state_part_in_r²SCAN_eV": -0.39}], "in_r²SCAN": {"bader_charge_without_and_with_the_hole_e": [-1.21, -0.8], "species'_gain_of_bader_electrons_with_the_hole": 0.13, "correction_for_the_hole's_images_already_included_eV": 2.74}}, {"line": "C 1s", "atom": "C4", "which_is": "C in C11H20O2, bonded to 2 C and O", "atoms_like_it_with_itself": 1, "bond_lengths_ang": {"C": [1.34, 1.51], "O": [1.36]}, "height_over_the_clean_face's_outermost_heavy_atom_ang": 2.1, "binding_energy_eV": {"r²SCAN": 290.53, "HSE06": 290.63, "PBEsol": 290.54}, "shifts": [{"from": "free Hthd's C bonded to O and 2 C (the one at 292.21 eV in r²SCAN, 1.32, 1.37 and 1.51 Å from its heavy neighbours)", "eV": {"r²SCAN": -1.69, "HSE06": -1.74, "PBEsol": -1.68}, "initial-state_part_in_r²SCAN_eV": -1.08, "final-state_part_in_r²SCAN_eV": -0.61}], "in_r²SCAN": {"bader_charge_without_and_with_the_hole_e": [0.33, -0.61], "species'_gain_of_bader_electrons_with_the_hole": 0.16, "correction_for_the_hole's_images_already_included_eV": 2.75}}, {"line": "C 1s", "atom": "C5", "which_is": "C in C11H20O2, bonded to 3 H and C", "atoms_like_it_with_itself": 6, "bond_lengths_ang": {"H": [1.09, 1.09, 1.09], "C": [1.54]}, "height_over_the_clean_face's_outermost_heavy_atom_ang": 4.3, "binding_energy_eV": {"r²SCAN": 289.38, "HSE06": 289.41, "PBEsol": 289.37}, "shifts": [{"from": "free Hthd's C bonded to 3 H and C (the mean of 6 such atoms, at 290.37 eV in r²SCAN, which lie from 290.15 to 290.46)", "eV": {"r²SCAN": -0.99, "HSE06": -0.99, "PBEsol": -1.02}, "initial-state_part_in_r²SCAN_eV": -0.5, "final-state_part_in_r²SCAN_eV": -0.49}], "in_r²SCAN": {"bader_charge_without_and_with_the_hole_e": [0.17, -1.09], "species'_gain_of_bader_electrons_with_the_hole": 0.1, "range_of_the_like_atoms'_initial-state_shifts_from_this_one_eV": [-0.13, 0.1], "correction_for_the_hole's_images_already_included_eV": 2.94}}, {"line": "C 1s", "atom": "C6", "which_is": "C in C11H20O2, bonded to 4 C", "atoms_like_it_with_itself": 2, "bond_lengths_ang": {"C": [1.53, 1.53, 1.53, 1.57]}, "height_over_the_clean_face's_outermost_heavy_atom_ang": 1.5, "binding_energy_eV": {"r²SCAN": 289.54, "HSE06": 289.62, "PBEsol": 289.64}, "shifts": [{"from": "free Hthd's C bonded to 4 C (the one at 290.72 eV in r²SCAN, 1.53, 1.53, 1.54 and 1.54 Å from its heavy neighbours)", "eV": {"r²SCAN": -1.19, "HSE06": -1.21, "PBEsol": -1.21}, "initial-state_part_in_r²SCAN_eV": -0.5, "final-state_part_in_r²SCAN_eV": -0.69}], "in_r²SCAN": {"bader_charge_without_and_with_the_hole_e": [0.09, -0.98], "species'_gain_of_bader_electrons_with_the_hole": 0.17, "range_of_the_like_atoms'_initial-state_shifts_from_this_one_eV": [0.0, 0.18], "correction_for_the_hole's_images_already_included_eV": 2.72}}, {"line": "C 1s", "atom": "C7", "which_is": "C in C11H20O2, bonded to H and 2 C", "atoms_like_it_with_itself": 1, "bond_lengths_ang": {"H": [1.08], "C": [1.34, 1.51]}, "height_over_the_clean_face's_outermost_heavy_atom_ang": 1.7, "binding_energy_eV": {"r²SCAN": 288.4, "HSE06": 288.46, "PBEsol": 288.48}, "shifts": [{"from": "free Hthd's C bonded to H and 2 C", "eV": {"r²SCAN": -1.32, "HSE06": -1.28, "PBEsol": -1.35}, "initial-state_part_in_r²SCAN_eV": -0.57, "final-state_part_in_r²SCAN_eV": -0.75}], "in_r²SCAN": {"bader_charge_without_and_with_the_hole_e": [0.14, -1.22], "species'_gain_of_bader_electrons_with_the_hole": 0.17, "correction_for_the_hole's_images_already_included_eV": 2.75}}, {"line": "Si 2p3/2", "atom": "Si8", "which_is": "surface Si bonded to O and 2 C, and to O of the species", "atoms_like_it_with_itself": 1, "bond_lengths_ang": {"O": [1.65], "C": [1.85, 1.86], "species O": [1.65]}, "height_over_the_clean_face's_outermost_heavy_atom_ang": -1.5, "binding_energy_eV": {"r²SCAN": 106.23, "HSE06": 106.26, "PBEsol": 106.11}, "shifts": [{"from": "the substrate's own line", "eV": {"r²SCAN": -2.15, "HSE06": -2.17, "PBEsol": -2.02}, "initial-state_part_in_r²SCAN_eV": -1.78, "final-state_part_in_r²SCAN_eV": -0.37}], "in_r²SCAN": {"bader_charge_without_and_with_the_hole_e": [3.01, 2.59], "correction_for_the_hole's_images_already_included_eV": 2.56}}, {"line": "C 1s", "atom": "C9", "which_is": "surface C bonded to 3 H, and to C of the species", "atoms_like_it_with_itself": 1, "bond_lengths_ang": {"H": [1.09, 1.09, 1.09], "species C": [1.53]}, "height_over_the_clean_face's_outermost_heavy_atom_ang": -0.2, "binding_energy_eV": {"r²SCAN": 289.0, "HSE06": 289.02, "PBEsol": 288.97}, "in_r²SCAN": {"bader_charge_without_and_with_the_hole_e": [0.05, -1.1], "correction_for_the_hole's_images_already_included_eV": 2.63}}], "agreement_of_the_functionals": {"shifts_whose_sign_they_agree_on": 10, "shifts_whose_sign_they_disagree_on": 0, "their_mean_span": "0.07 eV, or 7% of the shifts' mean size"}, "clean_face's_top_atoms'_binding_energies_in_r²SCAN_eV": ["C bonded to 3 H and Si, 0.3 Å deep: 289.12", "Si bonded to O and 3 C, 1.4 Å deep: 105.89", "O bonded to H and Si, 3.2 Å deep: 537.10", "O bonded to H and Si, 3.8 Å deep: 538.13", "O bonded to 2 Si, 4.9 Å deep: 537.47", "Si bonded to 4 O, 3.9 Å deep: 107.62", "Si bonded to 4 O, 4.1 Å deep: 108.18"], "structure": {"about": "In Å, with z along the outward normal. The atoms with lines are numbered, and the rest of the species and the slab's nearest atoms follow.", "cell_ang": [[12.048, 0.0, 0.0], [-0.184, 12.041, 0.0], [0.0, 0.0, 28.0]], "atoms": ["O1 0.00 0.00 0.00", "C2 -1.06 -0.60 0.80", "O3 1.77 -0.73 1.83", "C4 0.82 -1.62 2.21", "C5 2.02 -1.93 4.36", "C6 -1.75 0.61 1.53", "C7 -0.45 -1.58 1.78", "Si8 0.74 -0.48 -1.39", "C9 -2.02 -1.33 -0.12", "C -0.71 1.44 2.29", "C -2.46 1.51 0.51", "C -2.78 0.10 2.54", "C 1.40 -2.66 3.16", "C 2.49 -3.44 2.41", "C 0.34 -3.64 3.66", "H -0.15 0.82 2.99", "H -1.21 2.23 2.85", "H -0.01 1.91 1.60", "H -3.35 1.05 0.09", "H -1.78 1.77 -0.31", "H -2.77 2.44 1.00", "H -2.31 -0.49 3.33", "H -3.56 -0.51 2.07", "H -3.29 0.95 3.01", "H -1.13 -2.33 2.15", "H 1.34 -0.12 1.20", "H 3.26 -2.77 2.04", "H 2.96 -4.16 3.09", "H 2.07 -3.99 1.57", "H 0.80 -4.35 4.35", "H -0.46 -3.12 4.20", "H -0.11 -4.20 2.84", "H 2.45 -2.66 5.05", "H 1.26 -1.36 4.90", "H 2.80 -1.24 4.04", "H -2.45 -0.67 -0.86", "H -1.51 -2.13 -0.64", "H -2.83 -1.79 0.46", "O -0.27 -0.20 -2.67", "C 1.19 -2.27 -1.43", "C 2.24 0.62 -1.44", "H -1.53 -7.96 -0.68", "H 1.87 -2.47 -2.27", "H 1.68 -2.56 -0.51", "H 2.98 0.26 -0.72", "H -0.71 -4.01 0.41", "H 0.32 -2.91 -1.58", "H 1.98 1.64 -1.17", "H 2.72 0.64 -2.42", "H -5.16 -1.25 0.18", "H 4.08 -3.46 -0.33", "H -1.39 -5.54 0.98", "H -5.49 -0.07 -1.09", "H 1.77 -5.19 -0.96", "Si -0.63 1.00 -3.67", "C -1.32 -4.87 0.12", "H -1.20 -7.96 -2.41", "C -1.57 -7.35 -1.59", "H -2.33 -4.52 -0.11"]}, "run_times": ["the ground state of a slab in VASP, in PBEsol and then r²SCAN and then HSE06, with its answer to a field (170 atoms): 1,413 s on 16 vCPUs (Intel Xeon).", "a core hole of a slab in VASP, in PBEsol and then r²SCAN and then HSE06, 9 runs (170 atoms): 705 to 1,300 s each on 16 vCPUs (AMD EPYC, Intel Xeon)."]}